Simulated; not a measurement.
{"formula": "KBiS2", "space_group": "R-3m", "property": "point defect", "of": {"defect": "Ba on K's site"}, "method": {"name": "r²SCAN+rVV10 supercell at one k-point, searched from several starting structures in PBEsol, corrected for its size, and set against HSE06's band edges", "program": "VASP 6.6.1, with our DFT code for the band edges and the permittivity, and pydefect 0.10.1 for the correction"}, "notes": ["Charges from +1 to −1 were calculated, in a supercell of 48 atoms whose images lie 11.3 Å apart. There, at one mean-value k-point, away from Γ, VASP relaxed nine defect structures with PBEsol, and then, with r²SCAN+rVV10, the best at each charge that the defect held. A relaxation stops, often at its first step in the second functional, once it is predicted to gain under 4 meV more in the first or 8 meV in the second, and that gain is counted. One that runs out of steps may have up to 50 meV left. The size correction (after Kumagai and Oba) uses a static permittivity of 8 to 60 by axis.", "Only the nearest neighbours are listed, so longer bonds may be left out.", "The remaining notes are on the crystal's structure and ground state.", "Without spin–orbit coupling, the gap in r²SCAN+rVV10 of a compound of Pb, Bi or Po can be far wider than the real one, as it is in PbTe and Bi₂Te₃.", "With spin–orbit coupling a gap in r²SCAN+rVV10 is usually too narrow, so it needn't be nearer the real one than the gap without."], "caution": "Some of these results are doubtful; see the notes after them.", "structure": {"cell": {"a": 4.105, "c": 22.032}, "sites": [["K", "3a", 0, 0, 0], ["Bi", "3b", 0, 0, 0.5], ["S", "6c", 0, 0, 0.2382]], "relaxed_in": "r²SCAN+rVV10", "starting_structure": "a measured one from the Crystallography Open Database"}, "values": {"host_band_gap_eV": 2.14, "stable_charges": [1, 0], "transition_levels": [{"charges": "+1/0", "above_valence_band_eV": 2.13, "below_conduction_band_eV": 0.0, "kind": "shallow donor"}], "formation_energy_with_fermi_level_at_valence_band_top_eV": {"+1": -1.29, "0": 0.84}, "formation_energy_with_fermi_level_in_mid_gap_eV": -0.22, "growth_for_these_energies": {"favours_the_defect": "most", "chemical_potentials_from_elements_at_0_K_eV": {"Ba": -4.0, "K": -2.01}, "in_equilibrium_with": ["elemental Bi", "solid BaS from the Materials Project", "solid BaBi₂S₄ from the Materials Project"]}}, "ground_state": {"method": "r²SCAN+rVV10", "program": "our DFT code", "energy_above_hull_meV_per_atom": 0, "magnetic_order": "none"}, "notes_on_the_results": {"notes": ["Aligned by the mean electrostatic potential, HSE06's valence-band top lies 0.27 eV below r²SCAN+rVV10's, and its conduction-band bottom 0.09 eV above r²SCAN+rVV10's, whose gap is 1.78 eV with the supercell's settings. These values leave out spin–orbit coupling, which narrows the ground state's gap by 0.55 eV. Unless it is said below, a deep level stays put while those edges move, so its depth changes by that edge's shift.", "The level (+1/0) is shallow: no deeper state of its electron was found by a search that began in PBEsol, and a hydrogen-like model with a calculated band mass of 0.28 free-electron masses binds it by under 0.01 eV.", "At a charge of +1, it has 6 S at 3.15 Å, where K had 6 S at 3.16 Å.", "At a charge of −1 the extra electrons spread widely from each of the search's usual starting structures that settled in PBEsol, whose conduction band lies too low. So three distorted starting structures were relaxed again at a k-point where that band lies 0.29 eV higher. None gave a settled structure with those electrons localised in the gap. A DX centre isn't ruled out.", "With the Fermi level less than 1.29 eV above the valence-band top its energy is below zero, so it would form until it had pushed the Fermi level back.", "The remaining notes are on the crystal's structure and ground state.", "Learned potentials relaxed some other structures of this formula and put them higher, and DFT didn't calculate them, so one may still be lower."], "on_the_method": {"known_error": "Twenty donors' levels were 0.15 eV from measured ones on average, but the seven deeper than 0.1 eV were 0.4 off and the worst 1.4; formation energies were 0.5 eV off for Schottky and Frenkel pairs, nearly all in halides, and a like calculation of neutral oxygen vacancies was 0.8 eV off."}}, "run_times": {"this_property": ["Our DFT code, r²SCAN single point, 2 runs (4 atoms): 4 s (100 k-points) and 6 s (392 k-points) on 4 vCPUs (AMD EPYC).", "Our DFT code, r²SCAN single point with band energies, 4 runs (4 atoms, 100 k-points): from 4 s (bands at 15 k-points) to 7 s (bands at 69 k-points) on 4 vCPUs (AMD EPYC), summing to 22 s.", "Our DFT code, HSE06 single point with band energies (4 atoms, 100 k-points, bands at 5 k-points): 34 s on 16 vCPUs (AMD EPYC).", "Our DFT code, r²SCAN single point with band energies (4 atoms, 196 k-points, bands at 4 k-points): 7 s on 4 vCPUs (AMD EPYC).", "Our DFT code, r²SCAN DFPT Γ-point phonons, permittivity and Born charges with their ground state (4 atoms, 196 k-points, further k-points of its own for the field's response): 22 s on 4 vCPUs (AMD EPYC).", "Our DFT code, r²SCAN DFPT Γ-point phonons with their ground state (4 atoms, 578 k-points): 13 s on 16 vCPUs (AMD EPYC).", "pydefect, finite-size charge corrections, 8 runs: 2 to 3 s each on 4 vCPUs (AMD EPYC), summing to 17 s.", "Its runs, timed or not, include those on the perfect crystal, and any on an element, but not those behind its hull of competing phases."]}}